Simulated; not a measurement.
{"material": "Ge/Si₀.₇₅Ge₀.₁₅₆₂₅Sn₀.₀₉₃₇₅ on Ge(001)", "family": "junctions of silicon, germanium and tin", "design": {"substrate": "Ge", "face": "001", "first": "Ge", "second": "Si0.75Ge0.15625Sn0.09375"}, "junction": "Ge/Si₀.₇₅Ge₀.₁₅₆₂₅Sn₀.₀₉₃₇₅ on Ge(001)", "substrate": "Ge", "face": "001", "method": "VASP 6.6.1, with our DFT code for larger cells. Each layer is strained to the substrate's lattice and relaxed in r²SCAN+rVV10. Its band edges are HSE06's, plus the shift that spin–orbit coupling gives the valence edge in r²SCAN. A superlattice of the two, relaxed in r²SCAN, lines them up. An alloy's conduction edge is the centre of its lowest unfolded valley. An alloy's valence edge comes from the centre of its cell's three top levels, split again by the standard three-band formula, with its parents' calculated splitting under this strain and the cell's own strength of spin–orbit coupling. For the second layer, our DFT code then relaxed the small cell and several random ones of 256 atoms in r²SCAN+rVV10, under the same strain, and calculated their levels in HSE06. The random cells' mean edges take the place of the small cell's. They are lined up with that cell by the mean potential at their atoms. The two programs' energies are matched at the small cell's highest filled and lowest empty levels, and our DFT code's unfolded weights are scaled to match VASP's in the small cell. The superlattice, the spin–orbit shift and the structures that are shown are the small cell's. In each random cell, the top levels that the strain leaves within 0.1 eV of the highest are averaged and split again, and a valley's centre leaves out levels over 1 eV above its median.", "check_against_measurements": {"summary": "Against 19 measured junctions on (001), the barrier for holes missed by 0.10 eV on average, which passed narrowly. Most were measured by only one laboratory each, 17 have pure silicon as one side, and only three differ in tin, by up to 10%. The four barriers for electrons all join silicon to alloys with at most 35% germanium, so those in germanium-rich or tin alloys are unchecked, as are junctions of germanium with its tin alloys, the (110) face and the gaps.", "properties": {"barrier for holes": {"bar": "met", "least_change_taken_as_resolved": "0.2 eV"}, "barrier for electrons": {"bar": "missed, with only four measured junctions against the six needed, though those were 0.05 eV off on average", "least_change_taken_as_resolved": "0.2 eV"}}}, "limits": "The atoms are at rest and the interfaces abrupt. Each layer is taken as coherent and uniform, whether or not it could be grown so. This method's gaps are mostly too small, by up to about 0.3 eV in cubic III–V compounds, 0.5 in cubic II–VI ones and 0.9 in ZnO, so it can close a narrow gap that is really open. The random cells' standard errors are only from the scatter between them, and their edges aren't known to have converged with their size. A widely spread valley's centre is only a rough stand-in for a band edge, since real states lie below it. It depends a little on how the two programs' energies are matched, and on how far up its levels are counted. Alloys of very unlike anions can have partly localised states above their valence edge. The check against measurements was made without the larger cells, so it doesn't test that step.", "definition": "A barrier is the step in energy that a carrier meets in passing from the first layer into the second, as the mean of the superlattice's two interfaces. For electrons it is the second layer's conduction edge less the first's, and for holes the first layer's valence edge less the second's.", "barriers_eV": {"HSE06": {"electrons": -0.385, "holes": 0.313}, "HSE06 with spin–orbit coupling": {"electrons": -0.385, "holes": 0.383}}, "alignment_as_calculated": "of type II, with electrons in the second layer and holes in the first, whose edges lie 0.33 eV apart", "first_layer": {"material": "Ge", "cell": "four atoms", "unstrained_a_by_Vegards_law_A": 5.65, "mean_strain_in_plane_percent": 0.0, "strain_along_growth_axis_percent": 0.0, "mean_tensile_stress_in_plane_GPa": -0.0, "mean_bond_lengths_A": {"Ge–Ge": 2.447}, "band_gap_eV": {"HSE06": 0.812, "HSE06 with spin–orbit coupling": 0.716}, "HSE06_valleys_above_conduction_edge_eV": {"L": [-0.0, -0.0, 0.0, 0.0], "Γ": [0.09], "Δ": [0.24, 0.24, 0.24], "X": [0.44, 0.44, 0.44]}, "r2SCAN_splitting_of_top_two_valence_bands_eV": 0.0, "structure_before_relaxing": {"cell_A": [[3.995, 0.0, 0.0], [0.0, 3.995, 0.0], [0.0, 0.0, 5.65]], "symbols": ["Ge", "Ge", "Ge", "Ge"], "positions_A": [[0.0, 0.0, 0.706], [1.998, 0.0, 2.119], [1.998, 1.998, 3.531], [0.0, 1.998, 4.944]]}, "structure_after_relaxing": {"cell_A": [[3.995, 0.0, 0.0], [0.0, 3.995, 0.0], [0.0, 0.0, 5.65]], "symbols": ["Ge", "Ge", "Ge", "Ge"], "positions_A": [[0.0, 0.0, 0.706], [1.998, 0.0, 2.119], [1.998, 1.998, 3.531], [0.0, 1.998, 4.944]]}}, "second_layer": {"material": "Si0.75Ge0.15625Sn0.09375", "cell": "one special quasirandom structure of 32 atoms, and 4 random cells of 256 for its edges", "unstrained_a_by_Vegards_law_A": 5.569, "mean_strain_in_plane_percent": 1.45, "strain_along_growth_axis_percent": -1.32, "mean_tensile_stress_in_plane_GPa": 2.4, "mean_bond_lengths_A": {"Ge–Ge": 2.473, "Ge–Sn": 2.583, "Si–Ge": 2.422, "Si–Si": 2.385, "Si–Sn": 2.542, "Sn–Sn": 2.71}, "band_gap_eV": {"HSE06": 0.74, "HSE06 with spin–orbit coupling": 0.714}, "standard_errors_of_the_random_cells_mean_eV": {"valence_edge": 0.004, "conduction_edge": 0.002, "gap": 0.005}, "HSE06_valleys_above_conduction_edge_eV": {"Δ": [0.24, 0.24, 0.0], "X": [0.35, 0.35, 0.15], "L": [0.68, 0.68, 0.68, 0.68], "Γ": [1.76]}, "splitting_of_top_two_valence_bands_from_its_parents_under_this_strain_eV": 0.151, "small_cells_own_highest_level_above_the_valence_edge_eV": -0.006, "structure_before_relaxing": {"cell_A": [[7.99, 0.0, 0.0], [0.0, 7.99, 0.0], [0.0, 0.0, 10.988]], "symbols": ["Ge", "Si", "Si", "Si", "Si", "Si", "Si", "Ge", "Si", "Ge", "Si", "Si", "Si", "Ge", "Ge", "Si", "Si", "Si", "Si", "Si", "Si", "Si", "Si", "Si", "Si", "Sn", "Sn", "Si", "Si", "Si", "Si", "Sn"], "positions_A": [[0.0, 0.0, 0.687], [1.998, 0.0, 2.06], [1.998, 1.998, 3.434], [0.0, 1.998, 4.807], [0.0, 0.0, 6.181], [1.998, 0.0, 7.554], [1.998, 1.998, 8.928], [0.0, 1.998, 10.301], [0.0, 3.995, 0.687], [1.998, 3.995, 2.06], [1.998, 5.993, 3.434], [0.0, 5.993, 4.807], [0.0, 3.995, 6.181], [1.998, 3.995, 7.554], [1.998, 5.993, 8.928], [0.0, 5.993, 10.301], [3.995, 0.0, 0.687], [5.993, 0.0, 2.06], [5.993, 1.998, 3.434], [3.995, 1.998, 4.807], [3.995, 0.0, 6.181], [5.993, 0.0, 7.554], [5.993, 1.998, 8.928], [3.995, 1.998, 10.301], [3.995, 3.995, 0.687], [5.993, 3.995, 2.06], [5.993, 5.993, 3.434], [3.995, 5.993, 4.807], [3.995, 3.995, 6.181], [5.993, 3.995, 7.554], [5.993, 5.993, 8.928], [3.995, 5.993, 10.301]]}, "structure_after_relaxing": {"cell_A": [[7.99, 0.0, 0.0], [0.0, 7.99, 0.0], [0.0, 0.0, 10.991]], "symbols": ["Ge", "Si", "Si", "Si", "Si", "Si", "Si", "Ge", "Si", "Ge", "Si", "Si", "Si", "Ge", "Ge", "Si", "Si", "Si", "Si", "Si", "Si", "Si", "Si", "Si", "Si", "Sn", "Sn", "Si", "Si", "Si", "Si", "Sn"], "positions_A": [[0.011, 0.008, 0.692], [2.007, 0.023, 2.123], [1.978, 1.974, 3.491], [0.008, 1.969, 4.835], [0.031, 0.034, 6.207], [1.985, 0.053, 7.525], [2.025, 1.949, 8.896], [0.032, 2.004, 10.223], [0.105, 4.008, 0.56], [1.974, 3.977, 2.094], [2.005, 6.017, 3.475], [0.124, 6.01, 4.926], [-0.005, 3.955, 6.16], [1.99, 3.931, 7.527], [1.898, 6.034, 8.824], [-0.005, 6.0, 10.263], [3.98, 0.146, 0.773], [5.98, 0.142, 2.031], [6.007, 1.891, 3.561], [3.985, 1.973, 4.841], [3.967, 0.01, 6.229], [6.011, 0.009, 7.527], [5.969, 1.996, 8.894], [3.961, 1.968, 10.252], [3.873, 3.855, 0.64], [6.006, 3.868, 1.992], [5.982, 6.099, 3.529], [3.868, 6.006, 4.936], [4.005, 3.977, 6.181], [6.008, 3.982, 7.516], [6.105, 5.99, 8.826], [4.014, 6.023, 10.306]]}}, "superlattice_before_relaxing": {"cell_A": [[7.99, 0.0, 0.0], [0.0, 7.99, 0.0], [0.0, 0.0, 33.436]], "symbols": ["Ge", "Ge", "Ge", "Ge", "Ge", "Ge", "Ge", "Ge", "Ge", "Ge", "Ge", "Ge", "Ge", "Ge", "Ge", "Ge", "Ge", "Ge", "Ge", "Ge", "Ge", "Ge", "Ge", "Ge", "Ge", "Ge", "Ge", "Ge", "Ge", "Ge", "Ge", "Ge", "Ge", "Ge", "Ge", "Ge", "Ge", "Ge", "Ge", "Ge", "Ge", "Ge", "Ge", "Ge", "Ge", "Ge", "Ge", "Ge", "Ge", "Si", "Si", "Si", "Si", "Si", "Si", "Ge", "Si", "Ge", "Si", "Si", "Si", "Ge", "Ge", "Si", "Si", "Si", "Si", "Si", "Si", "Si", "Si", "Si", "Si", "Sn", "Sn", "Si", "Si", "Si", "Si", "Sn", "Ge", "Si", "Si", "Si", "Si", "Ge", "Si", "Si", "Si", "Si", "Si", "Si", "Si", "Sn", "Sn", "Si"], "positions_A": [[7.99, 7.99, 0.706], [1.998, 7.99, 2.119], [1.998, 1.998, 3.531], [7.99, 1.998, 4.944], [7.99, 7.99, 6.356], [1.998, 7.99, 7.769], [1.998, 1.998, 9.181], [7.99, 1.998, 10.594], [7.99, 7.99, 12.006], [1.998, 7.99, 13.419], [1.998, 1.998, 14.831], [7.99, 1.998, 16.244], [7.99, 3.995, 0.706], [1.998, 3.995, 2.119], [1.998, 5.993, 3.531], [7.99, 5.993, 4.944], [7.99, 3.995, 6.356], [1.998, 3.995, 7.769], [1.998, 5.993, 9.181], [7.99, 5.993, 10.594], [7.99, 3.995, 12.006], [1.998, 3.995, 13.419], [1.998, 5.993, 14.831], [7.99, 5.993, 16.244], [3.995, 7.99, 0.706], [5.993, 7.99, 2.119], [5.993, 1.998, 3.531], [3.995, 1.998, 4.944], [3.995, 7.99, 6.356], [5.993, 7.99, 7.769], [5.993, 1.998, 9.181], [3.995, 1.998, 10.594], [3.995, 7.99, 12.006], [5.993, 7.99, 13.419], [5.993, 1.998, 14.831], [3.995, 1.998, 16.244], [3.995, 3.995, 0.706], [5.993, 3.995, 2.119], [5.993, 5.993, 3.531], [3.995, 5.993, 4.944], [3.995, 3.995, 6.356], [5.993, 3.995, 7.769], [5.993, 5.993, 9.181], [3.995, 5.993, 10.594], [3.995, 3.995, 12.006], [5.993, 3.995, 13.419], [5.993, 5.993, 14.831], [3.995, 5.993, 16.244], [0.011, 0.008, 17.642], [2.007, 0.023, 19.073], [1.978, 1.974, 20.441], [0.008, 1.969, 21.785], [0.031, 0.034, 23.157], [1.985, 0.053, 24.475], [2.025, 1.949, 25.846], [0.032, 2.004, 27.173], [0.105, 4.008, 17.51], [1.974, 3.977, 19.044], [2.005, 6.017, 20.425], [0.124, 6.01, 21.876], [7.986, 3.955, 23.11], [1.99, 3.931, 24.477], [1.898, 6.034, 25.774], [7.985, 6.0, 27.213], [3.98, 0.146, 17.723], [5.98, 0.142, 18.981], [6.007, 1.891, 20.511], [3.985, 1.973, 21.791], [3.967, 0.01, 23.179], [6.011, 0.009, 24.477], [5.969, 1.996, 25.844], [3.961, 1.968, 27.202], [3.873, 3.855, 17.59], [6.006, 3.868, 18.942], [5.982, 6.099, 20.479], [3.868, 6.006, 21.886], [4.005, 3.977, 23.131], [6.008, 3.982, 24.466], [6.105, 5.99, 25.776], [4.014, 6.023, 27.256], [0.011, 0.008, 28.633], [2.007, 0.023, 30.064], [1.978, 1.974, 31.432], [0.008, 1.969, 32.776], [0.105, 4.008, 28.501], [1.974, 3.977, 30.034], [2.005, 6.017, 31.416], [0.124, 6.01, 32.867], [3.98, 0.146, 28.714], [5.98, 0.142, 29.972], [6.007, 1.891, 31.502], [3.985, 1.973, 32.782], [3.873, 3.855, 28.581], [6.006, 3.868, 29.933], [5.982, 6.099, 31.47], [3.868, 6.006, 32.877]]}, "superlattice_after_relaxing": {"cell_A": [[7.99, 0.0, 0.0], [0.0, 7.99, 0.0], [0.0, 0.0, 33.436]], "symbols": ["Ge", "Ge", "Ge", "Ge", "Ge", "Ge", "Ge", "Ge", "Ge", "Ge", "Ge", "Ge", "Ge", "Ge", "Ge", "Ge", "Ge", "Ge", "Ge", "Ge", "Ge", "Ge", "Ge", "Ge", "Ge", "Ge", "Ge", "Ge", "Ge", "Ge", "Ge", "Ge", "Ge", "Ge", "Ge", "Ge", "Ge", "Ge", "Ge", "Ge", "Ge", "Ge", "Ge", "Ge", "Ge", "Ge", "Ge", "Ge", "Ge", "Si", "Si", "Si", "Si", "Si", "Si", "Ge", "Si", "Ge", "Si", "Si", "Si", "Ge", "Ge", "Si", "Si", "Si", "Si", "Si", "Si", "Si", "Si", "Si", "Si", "Sn", "Sn", "Si", "Si", "Si", "Si", "Sn", "Ge", "Si", "Si", "Si", "Si", "Ge", "Si", "Si", "Si", "Si", "Si", "Si", "Si", "Sn", "Sn", "Si"], "positions_A": [[8.043, 7.99, 0.74], [1.997, 8.014, 2.199], [1.993, 2.007, 3.594], [7.966, 2.0, 4.958], [7.98, 7.985, 6.358], [1.994, 7.991, 7.773], [1.994, 1.999, 9.196], [7.984, 2.006, 10.612], [7.971, 7.988, 12.009], [1.998, 7.981, 13.373], [2.004, 1.972, 14.77], [8.053, 2.008, 16.227], [8.019, 3.978, 0.682], [1.994, 3.962, 2.14], [1.999, 5.976, 3.542], [7.98, 5.985, 4.939], [7.978, 3.997, 6.366], [1.994, 3.995, 7.776], [1.995, 5.993, 9.193], [7.98, 5.99, 10.604], [7.984, 4.004, 12.036], [2.005, 4.014, 13.431], [2.004, 6.03, 14.831], [8.019, 6.005, 16.273], [3.932, 8.006, 0.724], [5.985, 7.979, 2.088], [5.99, 1.996, 3.503], [4.012, 2.001, 4.958], [4.0, 7.987, 6.362], [5.992, 7.988, 7.781], [5.994, 2.002, 9.19], [4.0, 2.004, 10.606], [4.014, 7.99, 12.007], [5.992, 7.996, 13.459], [5.988, 2.003, 14.887], [3.934, 1.979, 16.252], [3.959, 3.965, 0.68], [5.988, 3.996, 2.074], [5.984, 5.985, 3.512], [3.998, 5.984, 4.949], [4.002, 3.995, 6.371], [5.992, 3.998, 7.783], [5.993, 5.99, 9.187], [4.003, 5.994, 10.598], [4.002, 4.005, 12.021], [5.986, 4.002, 13.463], [5.989, 6.001, 14.887], [3.969, 6.031, 16.293], [0.033, 0.035, 17.699], [2.03, 0.005, 19.1], [2.015, 1.976, 20.438], [0.007, 1.968, 21.745], [0.032, 0.045, 23.146], [1.985, 0.058, 24.467], [2.025, 1.948, 25.839], [0.029, 2.003, 27.158], [0.131, 3.987, 17.569], [2.007, 4.0, 19.069], [2.005, 6.019, 20.46], [0.127, 6.01, 21.896], [7.985, 3.943, 23.098], [1.99, 3.926, 24.466], [1.896, 6.034, 25.761], [7.981, 5.998, 27.196], [3.964, 0.029, 17.693], [5.963, 0.117, 18.971], [5.98, 1.888, 20.481], [3.994, 1.972, 21.803], [3.973, 0.01, 23.183], [6.016, 0.012, 24.47], [5.97, 1.995, 25.832], [3.965, 1.968, 27.187], [3.872, 3.99, 17.564], [5.993, 3.887, 18.936], [5.994, 6.098, 20.498], [3.878, 6.006, 21.898], [4.011, 3.976, 23.134], [6.012, 3.977, 24.458], [6.109, 5.989, 25.759], [4.019, 6.021, 27.24], [0.004, 0.005, 28.612], [2.003, 0.022, 30.026], [1.966, 1.968, 31.394], [0.024, 1.961, 32.774], [0.099, 4.007, 28.48], [1.969, 3.972, 30.001], [2.003, 6.017, 31.365], [0.137, 6.01, 32.812], [3.985, 0.148, 28.695], [5.98, 0.143, 29.963], [6.014, 1.888, 31.501], [3.963, 1.969, 32.729], [3.879, 3.851, 28.565], [6.008, 3.863, 29.925], [5.974, 6.097, 31.456], [3.844, 6.003, 32.833]]}, "run_times": ["r²SCAN+rVV10 relaxation of the 32-atom cell in our DFT code (32 atoms): 16 s on 16 vCPUs (Intel Xeon).", "HSE06 levels of the 32-atom cell in our DFT code (32 atoms): 16 s on 16 vCPUs (AMD EPYC).", "r²SCAN+rVV10 relaxation of a random cell of 256 atoms in our DFT code, 4 runs (256 atoms): 138 to 317 s each on 32 vCPUs (Intel Xeon).", "HSE06 levels of a random cell of 256 atoms in our DFT code, 4 runs (256 atoms): 23 to 24 s each on one H100."]}